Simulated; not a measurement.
{"formula": "KBr", "space_group": "Fm-3m", "property": "the elastic constants, and the bulk, shear and Young's moduli", "method": {"name": "small strains, starting from the crystal as relaxed in r²SCAN", "program": "our DFT code", "run_in": "r²SCAN", "as_run": ["Our DFT code strained the relaxed crystal, in r²SCAN."], "in_general": "The cell is strained slightly along each independent direction, its atoms are relaxed, and the elastic constants are read from the stresses, in the ground state's own method and magnetic order. The moduli are Hill's means for a dense polycrystal at 0 K. They say how a perfect crystal gives at first, and nothing of when it yields or breaks. Our DFT code, VASP or ABINIT gives the forces and stresses, and our own scripts fit the constants to them. Outside our DFT code they also relax the atoms, and they correct VASP's stress for its cutoff."}, "notes": ["Our DFT code strained the relaxed crystal, in r²SCAN."], "caution": "Some of these results are doubtful; see the notes after them.", "values": {"bulk_modulus_in_GPa": 16, "shear_modulus_in_GPa": 9, "Young's_modulus_in_GPa": 22}, "structure": {"cell": {"a": 6.609}, "sites": [["K", "4a", 0, 0, 0], ["Br", "4b", 0.5, 0.5, 0.5]], "relaxed_in": "r²SCAN", "starting_structure": "a measured one from the Crystallography Open Database"}, "notes_on_the_results": {"notes": ["Elastic constants in GPa (atoms relaxed under strains of about 1%): C₁₁ = 38.7, C₁₂ = 4.6, C₄₄ = 5.3.", "A polycrystal, by Hill's mean: bulk modulus 15.9 GPa, shear modulus 8.7 GPa, Young's modulus 22.0 GPa, Poisson's ratio 0.27. The crystal is so anisotropic that the mean is only a rough guide, since Reuss's and Voigt's bounds put the shear modulus between 7.3 and 10.0 GPa."]}, "run_times": {"this_calculation": ["Our DFT code, r²SCAN relaxation in a fixed cell for the elastic constants, 2 runs (2 atoms, 6×6×6 k-mesh, 1 step): 2 to 3 s each on 4 vCPUs (Intel Xeon)."]}}